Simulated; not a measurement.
{"formula": "C2H12Cl4N6Zn", "space_group": "P-1", "property": "orbital make-up of the electronic states", "method": {"name": "r²SCAN+rVV10, with Löwdin's projections of the states", "program": "our DFT code", "known_error": "In our tests on 61 crystals, our DFT code and VASP agreed within 0.05 eV on a centre and 1 point on a share nine times in ten, but another choice of orbitals often changes a share by 10 to 60% of itself, and typically moves a centre by 0.1 eV, or by 0.3 for an early metal's d and 0.7 for a metal's p."}, "notes": ["Our DFT code projects the states on free atoms' orbitals, made orthogonal by Löwdin's method, and our own script averages over energy, so counts and shares are approximate.", "A shell's centre is the mean energy of the middle 80% of its filled states, over all its element's atoms, and its marks are the means around their 10% and 90% points. Its count includes its share of the bonds, so a formally empty shell has one too.", "In our tests against measurement (in arXiv:1505.05245 and arXiv:2007.11150), r²SCAN put the d states of Zn and Cd 1.6 to 3.2 eV too high.", "Energies are from the valence-band top, and states are counted down to −12 eV, or −17 for Zn 3d. A shell may have gaps between its marks, so its centre is a mean and needn't be a level. Weight in a distant band can pull a mark far out, and the centre too.", "The shares of the highest filled and the lowest empty state are means over any states that are degenerate with them. Those within 0.3 eV can differ, since a flatter band nearby can outweigh that state.", "The remaining notes are on the crystal's structure and ground state.", "In a crystal of molecules, the gap in r²SCAN+rVV10 was typically 35 to 45% narrower than by G₀W₀ in our tests."], "caution": "Some of these results are doubtful; see the notes after them.", "values": {"filled_shells": {"Zn 3d": {"electrons_per_atom": 10.0, "centre_eV": -4.74, "lower_mark_eV": -4.9, "upper_mark_eV": -3.5}, "C 2p": {"electrons_per_atom": 1.8, "centre_eV": -6.16, "lower_mark_eV": -8.7, "upper_mark_eV": -4.6}, "N 2p": {"electrons_per_atom": 4.2, "centre_eV": -5.02, "lower_mark_eV": -9.4, "upper_mark_eV": -0.4}, "H 1s": {"electrons_per_atom": 0.5, "centre_eV": -7.25, "lower_mark_eV": -10.1, "upper_mark_eV": -5.9}, "Cl 3p": {"electrons_per_atom": 5.7, "centre_eV": -1.11, "lower_mark_eV": -3.0, "upper_mark_eV": -0.3}}, "shares_within_0.3_eV_of_the_valence_band_top_percent": {"Cl 3p": 59, "N 2p": 37, "Zn 3d": 3, "the rest": 1}, "shares_within_0.3_eV_of_the_conduction_band_bottom_percent": {"H 1s": 26, "Cl 3p": 9, "N 2p": 4, "C 2p": 4, "the rest": 57}, "shares_of_the_highest_filled_state_percent": {"Cl 3p": 88, "N 2p": 6, "Zn 3d": 5, "the rest": 1}, "shares_of_the_lowest_empty_state_percent": {"H 1s": 30, "Cl 3p": 8, "N 2p": 1, "the rest": 61}}, "structure": {"cell": {"a": 6.917, "b": 7.046, "c": 12.306, "alpha": 84.43, "beta": 87.21, "gamma": 76.94}, "sites": [["Zn", "2i", 0.07, 0.3282, 0.2761], ["C", "2i", 0.2667, 0.8134, 0.0182], ["C", "2i", 0.4127, 0.7379, 0.3803], ["N", "2i", 0.2438, 0.7692, 0.4388], ["N", "2i", 0.227, 0.6637, 0.9725], ["N", "2i", 0.2404, 0.9887, 0.9632], ["N", "2i", 0.336, 0.7871, 0.1191], ["N", "2i", 0.4964, 0.5593, 0.3525], ["N", "2i", 0.4962, 0.8869, 0.346], ["H", "2i", 0.1655, 0.6641, 0.4535], ["H", "2i", 0.1762, 0.9071, 0.4539], ["H", "2i", 0.2015, 0.6777, 0.8916], ["H", "2i", 0.2509, 0.5298, 0.0142], ["H", "2i", 0.1901, 1.0086, 0.8862], ["H", "2i", 0.2598, 0.1045, 1.0004], ["H", "2i", 0.337, 0.6593, 0.1641], ["H", "2i", 0.3464, 0.9047, 0.1577], ["H", "2i", 0.3608, 0.1417, 0.6817], ["H", "2i", 0.3691, 0.4643, 0.6867], ["H", "2i", 0.4375, 0.4444, 0.3813], ["H", "2i", 0.4395, 1.0197, 0.3732], ["Cl", "2i", 0.0991, 0.3671, 0.7765], ["Cl", "2i", 0.1441, 0.8701, 0.7177], ["Cl", "2i", 0.1973, 0.2819, 0.4467], ["Cl", "2i", 0.3254, 0.2682, 0.1524]], "relaxed_in": "r²SCAN+rVV10", "starting_structure": "a measured one from the Crystallography Open Database"}, "ground_state": {"method": "r²SCAN+rVV10", "program": "our DFT code", "energy_above_hull_meV_per_atom": 23, "magnetic_order": "none"}, "notes_on_the_results": {"notes": ["What a shell has below the lowest energy that is counted, as in the 2s bands of N, O and F, is left out, so its count can be short. That limit may run through a band here, so the marks and centres of H 1s may depend on it.", "The rest of the states lies in shells that aren't named, such as most elements' outer s, or in no orbital, as between the atoms. At the conduction-band bottom it is so large that the named shells are a poor description. Most metals' empty p shells aren't projected on, so their neighbours' counts and shares take in part of that weight.", "The remaining notes are on the crystal's structure and ground state.", "The crystal's relaxation moved far from the starting structure.", "Its volume ends 8% smaller than in the measured structure from which it began. The calculation leaves out thermal and zero-point expansion."]}, "run_times": {"this_property": ["Our DFT code, r²SCAN+rVV10 single point with density of states (50 atoms, 48 k-points, 360-point k-mesh for the density of states): 2.0 min on 16 vCPUs (AMD EPYC)."]}}